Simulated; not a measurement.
{"formula": "Ni4PdPt", "space_group": "C2/m", "property": "magnetocrystalline anisotropy and orbital moments", "method": {"name": "r²SCAN with spin–orbit coupling, in the projected form, by second variation, summed by tetrahedra, without the spins' canting", "program": "dft", "known_error": "On 20 ferromagnetic metals in our tests, given their measured structures and orders, it had the measured easy direction for 16 and the anisotropy constant within a factor of two for 10, but another order can reverse its sign. r²SCAN has no unique form for spins that can tilt. On 60 random magnets with small cells, in the DFT code but with smearing, older PAW data and coarser k-meshes, the spin–orbit part in its multicollinear form, which we trust less, differed from the projected form's by a median of 21%, and had the other sign for 6."}, "notes": ["The anisotropy field is 2K/M, the magnetic hardness is √(K/μ₀M²), and the bound on the energy product is for a coercivity as large as that field.", "With so heavy an element, second variation can be a third off a self-consistent result.", "The anisotropy is for 0 K, and includes the dipolar energy. We haven't tested the orbital moments against measurements.", "An element's sites are numbered as they come in the structure.", "The remaining notes are on the crystal's structure and ground state.", "r²SCAN can give a metal moments that are too large, or that the real one lacks, and can choose the wrong order."], "values": {"anisotropy_constant_MJ_per_m3": 1.77, "anisotropy_energy_meV_per_magnetic_atom": 0.2, "easy_axis": "b", "hard_axis": "[1 0 −0.28]", "direction_is_clear_of_the_k_point_error": true, "anisotropy_field_T": 7.0, "magnetic_hardness_parameter": 2.34, "bound_on_the_energy_product_kJ_per_m3": 81, "spin_magnetisation_T": 0.64, "orbital_moments_μB": {"spins along b": {"Ni1": 0.054, "Ni2": 0.053, "Pd": 0.013, "Pt": 0.114}, "spins along [0.52 0 1]": {"Ni1": 0.058, "Ni2": 0.017, "Pd": 0.031, "Pt": 0.134}}}, "structure": {"cell": {"a": 4.431, "b": 7.8, "c": 4.434, "beta": 106.73}, "sites": [["Ni", "4g", 0, 0.3293, 0], ["Ni", "4h", 0, 0.1734, 0.5], ["Pd", "2a", 0, 0, 0], ["Pt", "2d", 0, 0.5, 0.5]], "relaxed_in": "r²SCAN", "starting_structure": "a calculated one from the Alexandria database"}, "ground_state": {"method": "r²SCAN", "program": "dft", "energy_above_hull_meV_per_atom": 38, "magnetic_order": "ferromagnetic"}, "notes_on_the_results": {"notes": ["Spin–orbit coupling is added to the collinear state by second variation. In r²SCAN the spin moments within atomic spheres are Ni1 0.94, Ni2 0.89, Pd 0.30, Pt 0.38 μB. The magnetic atoms are taken to be those of Ni1 and Ni2.", "The easiest direction is b. Spins along [0.52 0 1] cost 0.203 meV per magnetic atom more, and along [1 0 −0.28], the hardest, 0.268. The barrier between the first two is K = 1.77 MJ/m³, to within about 0.17 from the k-points and how they are summed.", "In meV per magnetic atom, the energy along [0.52 0 1] less that along b is made of +0.237 from spin–orbit coupling in second variation with smearing, −0.033 from removing the smearing and −0.001 from the dipolar fields between the atoms (without a sample's shape). Half the change in each element's spin–orbit energy is Ni +0.007, Pd +0.044, Pt +0.244. That splits what two elements cause together equally between them, and would add up to the first part if second order were exact.", "Orbital moments are means over a site's atoms, projected on orthogonalised (Löwdin) atomic orbitals, in second variation, and positive where parallel to the atom's spin.", "The dipolar part is summed over the spin density of the run without spin–orbit coupling. It leaves out each atom's field on itself, taking an atom to be all the points that lie nearest to it.", "In its projected form, r²SCAN sees the spin density only along the direction that is being tested, so a tilt of the spins away from that direction has no exchange field. Symmetry lets the spins cant when they lie along some of these directions. The projected form leaves out the energy of that canting, which can exceed the whole anisotropy, and reverse its sign.", "The finest k-mesh has 14,175 points. The directions' energies are summed on it by tetrahedra, which have no smearing but converge more slowly with the k-mesh. The density, the spin and orbital moments and the elements' shares have a Gaussian smearing of 0.1 eV. The PAW data and the cutoff, of 627 eV, are the defaults of the DFT code."]}, "run_times": {"this_property": ["r²SCAN single point (6 atoms, 525 k-points, spin-polarised): 68 s on 4 vCPUs (Intel Xeon).", "NumPy and SciPy, dipolar sum over the spin density: 4 s on 4 vCPUs (Intel Xeon).", "r²SCAN single point with force-theorem magnetic anisotropy, continued from the converged state, 2 runs (6 atoms, 525 k-points, spin-polarised): 6.7 min (4,200-point k-mesh for the non-self-consistent bands) and 16 min (14,175-point k-mesh for the non-self-consistent bands) on 4 vCPUs (Intel Xeon).", "Together these used 98 vCPU-minutes."]}}